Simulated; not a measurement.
{"formula": "Pb2ZrTiO6", "space_group": "R3m", "property": "point defect", "of": {"defect": "interstitial Fe"}, "method": {"name": "r²SCAN supercell at one k-point, searched from several starting structures in PBEsol, relaxed in VASP, given its energies by single points in our DFT code, corrected for its size, and set against HSE06's band edges, with VASP's changes of energy in a larger supercell of 130 atoms", "program": "VASP 6.6.1 for the supercells' structures, with our DFT code for their energies, our DFT code for the band edges and the permittivity, and pydefect 0.10.1 for the correction", "known_error": "Twenty-nine levels of Ti to Cu, nearly all in tetrahedral semiconductors, were 0.2 eV from measured ones on average, but both in gaps of over 3.5 eV were 0.8 too high; formation energies were 0.5 eV off for Schottky and Frenkel pairs, nearly all in halides, and a like calculation of neutral oxygen vacancies was 0.8 eV off; those tests had no larger supercell. All those tests but the oxygen vacancies' had VASP's energies for the supercells, and not our DFT code's. The cells weren't relaxed again in our DFT code, which would usually change the energies only slightly. A capture's relaxation and emission peak are more sensitive to that."}, "notes": ["Charges from +4 to 0 were calculated, in a supercell of 60 atoms whose images lie 10.0 Å apart. There, at one mean-value k-point, away from Γ, VASP relaxed 50 defect structures with PBEsol, and then, with r²SCAN, the best at each charge that the defect held. A relaxation stops, often at its first step in the second functional, once it is predicted to gain under 4 meV more in the first or 8 meV in the second, and that gain is counted. One that runs out of steps may have up to 50 meV left. The size correction (after Kumagai and Oba) uses a static permittivity of 30 to 171 by axis.", "The remaining notes are on the crystal's structure and ground state.", "In a wide-gap oxide of Ti, V, Nb, Ta, Mo or W, the gap in r²SCAN is typically 0 to 15% below the measured edge of absorption, by our tests."], "caution": "The crystal's structure or ground state is in some doubt; see the notes after the results.", "values": {"host_band_gap_eV": 3.88, "stable_charges": [4, 3, 2, 1, 0], "further_charges_may_be_stable": true, "transition_levels": [{"charges": "+4/+3", "above_valence_band_eV": 1.38, "below_conduction_band_eV": 2.51}, {"charges": "+3/+2", "above_valence_band_eV": 2.14, "below_conduction_band_eV": 1.74}, {"charges": "+2/+1", "above_valence_band_eV": 2.79, "below_conduction_band_eV": 1.1}, {"charges": "+1/0", "above_valence_band_eV": 3.13, "below_conduction_band_eV": 0.75}], "formation_energy_with_fermi_level_at_valence_band_top_eV": {"+4": -5.79, "+3": -4.42, "+2": -2.27, "+1": 0.51, "0": 3.64}, "formation_energy_with_fermi_level_in_mid_gap_eV": 1.41, "growth_for_these_energies": {"favours_the_defect": "most", "chemical_potentials_from_elements_at_0_K_eV": {"Fe": -0.5}, "in_equilibrium_with": ["the phases into which the crystal would decompose, in its place", "elemental Pb", "solid PbO from the Materials Project", "solid Fe₃O₄ from the Materials Project"]}, "unpaired_electrons": {"+4": 4, "+3": 3, "+2": null, "+1": null, "0": null}, "capture_of_a_carrier": {"charge_before": 2, "captures": "hole", "zero_phonon_line_eV": 2.14, "relaxation_energy_eV": 0.6, "mean_phonon_energy_meV": 48, "huang_rhys_factor": null, "classical_barrier_to_nonradiative_capture_eV": null, "emission_peak_if_radiative_eV": 1.54, "emission_width_at_300_K_eV": 0.47}}, "structure": {"cell": {"a": 5.735, "c": 14.245}, "sites": [["Pb", "3a", 0, 0, 0], ["Pb", "3a", 0, 0, 0.4975], ["Zr", "3a", 0, 0, 0.7296], ["Ti", "3a", 0, 0, 0.2297], ["O", "9b", 0.1667, 0.8333, 0.2936], ["O", "9b", 0.1768, 0.8232, 0.7987]], "relaxed_in": "r²SCAN", "starting_structure": "a calculated one from the Materials Project"}, "ground_state": {"method": "r²SCAN", "program": "our DFT code", "energy_above_hull_meV_per_atom": 31, "magnetic_order": "none"}, "notes_on_the_results": {"notes": ["Aligned by the mean electrostatic potential, HSE06's valence-band top lies 0.43 eV below r²SCAN's, and its conduction-band bottom 0.46 eV above r²SCAN's, whose gap is 2.99 eV with the supercell's settings. These values leave out spin–orbit coupling, which narrows the ground state's gap by 0.04 eV. Unless it is said below, a deep level stays put while those edges move, so its depth changes by that edge's shift.", "The formation energies and levels are from single points in our DFT code with r²SCAN, at the same k-point, on the structures that VASP relaxed: the perfect cell's and the defect's at charges of +4, +3, +2, +1 and 0. The elements' energies are our DFT code's too, as the chemical potentials are. The structures, the spins, the orbitals that decide which states count, the changes in the larger supercell and the relaxation that follows a capture are VASP's. So are r²SCAN's own gap and band edges above.", "With r²SCAN, VASP also relaxed the states that are stable or nearly so in a larger supercell, of 130 atoms whose images lie 12.8 Å apart, and corrected them likewise. That changed their energies by +0.08 eV at +4, +0.14 eV at +3, +0.18 eV at +2, +0.16 eV at +1 and +0.04 eV at 0. The results include those changes, while the structures, the relaxation that follows a capture and any other state's energy are the first cell's. Counting from the valence-band top, the first cell alone gave (+4/+3) at 1.32 eV; (+3/+2) at 2.10 eV; (+2/+1) at 2.81 eV; (+1/0) at 3.25 eV. A still larger cell might move (+1/0) and the formation energy by up to as much again, either way.", "At a charge of +2, with two unpaired electrons and 95% of the atoms' spin on one Fe, it has 4 O at 1.91 Å, and one Pb atom has moved 0.8 Å away from it. At a charge of +1, with three unpaired electrons and 83% of the atoms' spin on one Fe, it has 4 O at 2.03 to 2.11 Å, and one Pb atom has moved 0.8 Å away from it. At a charge of +3, with three unpaired electrons and 88% of the atoms' spin on one Fe, it has 4 O at 1.83 Å, and one Pb atom has moved 0.9 Å away from it. At a charge of +4, with four unpaired electrons and 78% of the atoms' spin on one Fe, it has 4 O at 1.82 Å, and one Pb atom has moved 0.8 Å away from it. At a charge of 0, with two unpaired electrons and 73% of the atoms' spin on one Fe, it has 4 O at 2.05 to 2.15 Å, and one Pb atom has moved 0.8 Å away from it.", "These energies put the crystal 31 meV per atom above its competing phases of other formulas, so it is taken as level with them, which narrows the chemical potentials' range or fixes them. From its element at 0 K, whatever else that would form, it costs 0.50 eV less.", "At a charge of +2 the defect can capture a hole from the valence-band top, which frees 2.14 eV. The atoms then move, by 4.0 amu^½ Å in mass-weighted distance, and give 0.60 eV to phonons, so the emission peaks at 1.54 eV. Of that relaxation, 0.24 eV is the correction for the cell's size, mostly for the ions' polarisation beyond it. The motion and its forces are only those within the cell. By the forces that set off that motion, the phonons' mean energy is 48 meV. That makes the band 0.40 eV wide at half its height in the cold, and 0.47 eV at 300 K. The classical barrier to capture and the Huang–Rhys factor are too sensitive to the small forces that were left on the initial structure to be given. Any error in HSE06's gap passes into these energies. Stiff modes rule the phonons' mean energy, so a Huang–Rhys factor made from it would be a lower bound. This isn't the light of a transition within Fe's own d or f shells, which wasn't calculated. In our tests in GaN, this method's emission peaks were 0.15 to 0.9 eV too low.", "At a charge of +4 at least one starting structure didn't settle, or rearranged the whole cell, and is left out. Where Fe has a partly filled d or f shell, its levels are less sure, since r²SCAN misplaces such a shell. The spin isn't settled, since in the first supercell, with four unpaired electrons the charge of +2 lies only about 0.03 eV higher than with two; and with one unpaired electron the charge of +1 lies only about 0.12 eV higher than with three; and with no unpaired electrons the charge of 0 lies only about 0.15 eV higher than with two. No run was made at a negative charge, since the search stops where PBEsol shows no level of the defect's own for more electrons, so such a state isn't ruled out.", "O₂ is taken as no richer than at 1000 K and 1 bar, and all else is at 0 K. With the Fermi level less than 1.47 eV above the valence-band top its energy is below zero, so it would form until it had pushed the Fermi level back.", "No charge more positive than +4 was calculated, though it may reach one, so a level may be missing, and the formation energy too high. Only its likeliest places were calculated, so a lower one may have been missed. Only the nearest neighbours are listed, so longer bonds may be left out. In such a compound of Pb and Ti, HSE06's gap may be too wide as well as too narrow, and the levels' depths err with it. The edges' error also passes into the formation energies of charged states, and of those with a shallow or localised carrier.", "The remaining notes are on the crystal's structure and ground state.", "Another structure of this formula, one from the Materials Project in space group P4mm, lies 10 meV per atom below the crystal."]}, "run_times": {"this_property": ["Our DFT code, r²SCAN single point, 7 runs: from 6 s (10 atoms, 4×4×4 k-mesh) to 99 s (61 atoms, 1 k-point, spin-polarised, charged cell) on 4 vCPUs, summing to 5.7 min.", "Our DFT code, HSE06 single point with band energies (10 atoms, 50 k-points, bands at 3 k-points): 34 s on 16 vCPUs (AMD EPYC).", "Our DFT code, r²SCAN single point with band energies (10 atoms, 5×5×5 k-mesh, bands at 4 k-points): 7 s on 4 vCPUs (AMD EPYC).", "Our DFT code, r²SCAN DFPT Γ-point phonons, permittivity and Born charges with their ground state (10 atoms, 4×4×4 k-mesh, further k-points of its own for the field's response): 17 s on 16 vCPUs (AMD EPYC).", "Our DFT code, r²SCAN DFPT Γ-point phonons with their ground state (10 atoms, 320 k-points): 36 s on 16 vCPUs (AMD EPYC).", "pydefect, finite-size charge corrections, 52 runs: 2 to 4 s each on 4 vCPUs, summing to 2.0 min.", "Its runs, timed or not, include those on the perfect crystal, and any on an element, but not those behind its hull of competing phases."]}}